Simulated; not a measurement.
{"formula": "CaCoPt2Si2", "space_group": "Cmmm", "property": "relaxed structure and formation energy", "method": {"name": "r²SCAN", "program": "our DFT code", "known_error": "On alloys and other crystals with few anions or none in our tests, it missed measured formation enthalpies by 0.05 eV per atom and volumes by 1.5% on average. Its competing phases and elements may have used any of our builds. Put on one zero, their energies agreed within 0.13 meV per atom in nine of ten, but about one magnetic run in fifty ended in another state."}, "notes": ["A learned potential took the relaxation's first steps, and DFT finished it. No distortion of lower symmetry was looked for, except any that an order of spins or orbitals brings, so the crystal may be unstable against one.", "The values with spin–orbit coupling rest on a further run, with no atom moved. All the others leave it out. In our tests on six compounds, our DFT code and VASP differed by 0.01 eV per atom on average in the coupling's effect on the formation energy.", "The hull is built from a list of measured and predicted phases of these elements, in the same method. Most of those were relaxed by a learned potential and then loosely by DFT, which in a few left the potential's cell as it was.", "In our tests the cohesive energies of 22 transition metals missed by 0.4 eV per atom on average, and a compound carries its elements' errors in proportion.", "The states at the Fermi level are averaged over about 0.1 eV.", "Our list of phases has no other structure of this formula, so none was compared.", "r²SCAN puts the magnetic metals Cr, Fe and Co too low in energy beside many of their compounds, so one that has been made can seem unstable, most of all where that element is among its competing phases. In our tests, the formation energies of CoSb, Co₂P, Zr₂Co, HfCo₂, FeGe, FeSi and Cr₃Si lay about 0.1 to 0.2 eV per atom above measured ones, but those of Pt's alloys with Cr or Fe (CrPt₃, FePt, FePt₃ and Fe₃Pt) lay about as far below."], "values": {"formation_energy_eV_per_atom": -0.828, "energy_above_hull_meV_per_atom": 53, "cohesive_energy_eV_per_atom": 5.41, "band_gap_eV": 0.0, "states_at_fermi_level_per_eV_per_atom": 0.35, "unenhanced_sommerfeld_coefficient_mJ_per_K2_per_mol_of_atoms": 0.82, "density_g_per_cm3": 9.71, "volume_Å3_per_atom": 15.54, "magnetic_order": "none", "formation_energy_with_spin_orbit_eV_per_atom": -0.813, "band_gap_with_spin_orbit_eV": 0.0, "states_at_fermi_level_with_spin_orbit_per_eV_per_atom": 0.37, "dimensions_of_bonding": 3, "is_polar": false, "nearest_neighbours_Å": {"Co–Si": 2.26, "Pt–Si": 2.5, "Ca–Si": 3.07}, "neighbours": {"Ca": "6 Si (4 at 3.07 and 2 at 3.24 Å), 8 Pt at 3.24 Å, 4 Co at 3.33 Å and 2 Ca at 3.69 Å", "Co": "4 Si at 2.26 Å, 4 Pt at 2.67 Å and 4 Ca at 3.33 Å", "Pt": "4 Si at 2.50 Å, 2 Co at 2.67 Å, 2 Pt at 2.78 Å and 4 Ca at 3.24 Å", "Si": "2 Co at 2.26 Å (109° apart), 4 Pt at 2.50 Å, 1 Si at 2.62 Å and 3 Ca (2 at 3.07 and 1 at 3.24 Å)"}, "shortest_distances_of_other_pairs_Å": {"Co–Co": 3.69}, "lowest_mixture_of_other_formulas": [{"formula": "CaPt2Si", "space_group": "Cmcm", "share_of_atoms": 0.667, "formation_energy_eV_per_atom": -1.082, "structure_is_from": "our own calculations"}, {"formula": "CoSi", "space_group": "P2_13", "share_of_atoms": 0.333, "formation_energy_eV_per_atom": -0.479, "structure_is_from": "the Materials Project"}], "energy_above_that_mixture_meV_per_atom": 53}, "structure": {"cell": {"a": 5.554, "b": 9.104, "c": 3.689}, "sites": [["Ca", "2a", 0, 0, 0], ["Co", "2c", 0.5, 0, 0.5], ["Pt", "4f", 0.25, 0.25, 0.5], ["Si", "4i", 0, 0.3559, 0]], "relaxed_in": "r²SCAN", "before_relaxation": {"source": "a calculated one, made by putting other elements into a structure from the Materials Project or the Crystallography Open Database and relaxing it with the learned potential PET-OMat", "space_group": "Cmmm", "cell": {"a": 5.597, "b": 9.123, "c": 3.743}, "sites": [["Ca", "2a", 0, 0, 0], ["Co", "2c", 0.5, 0, 0.5], ["Pt", "4f", 0.25, 0.25, 0.5], ["Si", "4i", 0, 0.355, 0]]}}, "notes_on_the_results": {"notes": ["The formation energy is relative to fcc Ca, ferromagnetic fcc Co (lower in r²SCAN than its usual form), fcc Pt and diamond Si.", "No lower state came from starting with parallel or opposed spins."]}, "run_times": {"relaxation_and_ground_state": ["Our DFT code, r²SCAN single point, 12 runs: from 5 s (6 atoms, 90 k-points, spin-polarised) to 29 s (12 atoms, 192 k-points, spin-polarised, light settings) on 4 vCPUs, summing to 3.3 min.", "Our DFT code, r²SCAN single point (12 atoms, 192 k-points, spin-polarised, light settings): 16 s on 16 vCPUs (Intel Xeon).", "Our DFT code, r²SCAN relaxation, 2 runs (6 atoms): 10 s (384 k-points, 6 steps) and 23 s (960 k-points, 3 steps) on 4 vCPUs.", "Our DFT code, r²SCAN single point with band energies (6 atoms, 480 k-points, bands at 394 k-points): 32 s on 4 vCPUs (Intel Xeon Platinum 8375C).", "Our DFT code, r²SCAN single point with density of states (6 atoms, 288 k-points, 2,304-point k-mesh for the density of states): 7 s on 4 vCPUs (AMD EPYC 9R45).", "Our DFT code, r²SCAN+SOC single point with density of states (6 atoms, 288 k-points, 2,304-point k-mesh for the density of states): 54 s on 4 vCPUs (Intel Xeon 6975P-C).", "Together these used 26 vCPU-minutes."]}}